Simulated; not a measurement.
{"molecule": "Rh(OAc)3", "what": "The cross section and rate for the ionisation of tris(acetato)rhodium by electrons, with its polarisability, in the gas", "formula": "C6H9O6Rh", "ligands": {"OAc": "acetato"}, "about": "Each species is calculated as one molecule in vacuum, in its lowest form found. Molecules are chosen to fill series, and some have never been made.", "series": ["The ions of M(OAc)3, in the gas", "The ions of Rh(OAc)2X, in the gas", "The ions of RhX3, in the gas", "The ions of RhH₃₋ₙ(OAc)ₙ, in the gas", "The ions of Rh(NH2)₃₋ₙ(OAc)ₙ, in the gas", "The ions of Rh(OAc)ₙ, in the gas"], "method": {"structure": "The lowest form found of the neutral, a singlet, from starts that the learned potential OrbMol-v2 proposed. It was relaxed in ωB97X-D3(BJ), in PySCF.", "cross_section": "The binary-encounter-Bethe (BEB) model of Kim and Rudd (Phys. Rev. A 50, 3954), a formula with no fitted constant, on the binding and kinetic energies of Hartree–Fock orbitals from PySCF 2.15.1. Those are in def2-TZVP. The level with the largest share (74%) of the orbital that ωB97X-D3(BJ)'s ion lacks is moved to ωB97M-V's vertical ionisation energy, as is any that lies above that, and the others keep Hartree–Fock's energies, which are often too deep. The rates depend strongly on those levels, so they're rougher than the peak. It's the total over all the ions that a collision gives, but leaves out excitation followed by autoionisation. Orbitals of like energies are listed together. Atoms beyond Ne have that basis uncontracted, and SBKJC core potentials, after Huo and Kim (Chem. Phys. Lett. 319, 576). Ionisation from those cores is left out.", "on_G₀W₀'s_levels": "The same sum, on ωB97X-D3(BJ)'s orbitals in that basis, with their binding energies from PySCF's G₀W₀ (density-fitted, by analytic continuation), and with no level moved. Each estimates a band of the photoelectron spectrum, without spin–orbit coupling, though beyond about 20 eV a real band often breaks up into satellites. Levels that DFT puts deeper than 40 eV only keep DFT's energies, and are marked so. A level's make-up is Löwdin's, in the free atoms' orbitals.", "dipole_and_polarisability": "ωB97M-V without its VV10 term, in PySCF, with all electrons in x2c-TZVPPall and diffuse functions. The polarisability is the electronic part alone, from the dipole in small static fields."}, "checks_against_measurements": ["On 1 measured peak cross section of a transition metal's compound, BEB on Hartree–Fock's levels is off by 0.30 Å² (2.0%), but that is too few to judge. BEB on G₀W₀'s levels is off by 9.7%.", "The rates, and the cross sections away from the peak, aren't checked.", "On 23 measured first photoelectron bands of transition metals' compounds (mostly closed shells), G₀W₀ is off by a mean of 0.25 eV (2.6%) and at most 0.7 eV, which passes the limit of 5% that was set beforehand. Their deeper levels aren't checked.", "On 16 measured polarisabilities (of hydrides, halides, three metallocenes and OsO4), ωB97M-V is off by a mean of 0.31 Å³ (3.6%), which passes the limit of 6% that was set beforehand, as do its trends. It had no case like this one, so this counts as unchecked."], "doubts": ["Some of these results are doubtful; see the notes after them."], "vertical_ionisation_energy_eV": {"ωB97M-V": 9.16, "PBE0-D3(BJ)": 8.73, "r²SCAN-D4": 8.33, "B2GP-PLYP-D3(BJ)": 8.75}, "Hartree–Fock_orbitals_[binding_eV,kinetic_eV,electrons]": [[12.3, 73.5, 2, "moved to the ionisation energy"], [12.6, 67.8, 6], [12.9, 63.1, 4], [13.8, 70.9, 4], [14.1, 54.9, 2], [14.3, 62.3, 4], [15.1, 38.9, 2], [15.1, 65.6, 2], [15.6, 33.5, 6], [15.7, 37.8, 4], [17.5, 39.4, 2], [18.1, 44.5, 4], [18.7, 52.2, 6], [19.2, 51.0, 6], [21.1, 60.5, 6], [27.9, 38.9, 6], [36.2, 77.5, 6], [39.7, 67.4, 6], [67.3, 65.7, 6], [105.0, 43.6, 2], [308.1, 436.0, 12], [559.7, 794.4, 12]], "BEB_cross_section_Å²": {"10 eV": 0.0756, "12 eV": 0.265, "15 eV": 1.24, "20 eV": 5.26, "30 eV": 13.1, "50 eV": 20.9, "70 eV": 23.5, "100 eV": 24.2, "200 eV": 20.8, "500 eV": 13.0, "1000 eV": 8.06}, "its_peak": {"eV": 94, "Å²": 24.2}, "BEB_rate_coefficient_for_Maxwellian_electrons_m³_per_s": {"kT = 2 eV": {"value": 2.3e-16, "with_the_methods'_highest_and_lowest_ionisation_energies": [2.3e-16, 3.2e-16]}, "kT = 3 eV": {"value": 2.3e-15, "with_the_methods'_highest_and_lowest_ionisation_energies": [2.3e-15, 2.7e-15]}, "kT = 5 eV": {"value": 1.9e-14, "with_the_methods'_highest_and_lowest_ionisation_energies": [1.9e-14, 2.1e-14]}, "kT = 10 eV": {"value": 1.3e-13, "with_the_methods'_highest_and_lowest_ionisation_energies": [1.3e-13, 1.3e-13]}}, "on_G₀W₀'s_levels": {"G₀W₀_levels_[binding_eV,kinetic_eV,electrons,make-up]": [[9.3, 79.9, 2, "64% Rh 4d, 33% O 2p"], [9.7, 78.8, 4, "66% Rh 4d, 27% O 2p"], [10.8, 69.3, 2, "96% O 2p"], [11.3, 66.8, 8, "82% O 2p"], [12.1, 60.2, 2, "75% O 2p"], [12.6, 65.7, 4, "64% O 2p"], [12.8, 56.7, 2, "52% O 2p, 25% C 2p"], [13.8, 41.1, 2, "41% C 2p, 33% O 2p"], [14.3, 36.8, 4, "43% C 2p, 28% H 1s"], [14.7, 34.5, 6, "50% C 2p, 32% H 1s"], [16.0, 40.5, 2, "47% C 2p, 34% O 2p"], [16.2, 44.5, 4, "43% O 2p, 41% C 2p"], [16.5, 49.9, 8, "46% O 2p, 31% C 2p"], [16.9, 53.3, 4, "53% O 2p"], [18.5, 58.7, 6, "38% O 2p"], [24.4, 39.7, 6, "48% C 2s, 24% H 1s"], [30.3, 79.0, 6, "68% O 2s, 26% C 2p"], [33.5, 67.9, 6, "53% O 2s, 24% C 2s"], [58.2, 65.6, 6, "98% Rh 4p", "DFT's"], [91.7, 44.0, 2, "98% Rh 4s", "DFT's"], [281.8, 435.5, 12, "99% C 1s", "DFT's"], [523.5, 793.8, 12, "100% O 1s", "DFT's"]], "BEB_cross_section_Å²": {"10 eV": 0.0927, "12 eV": 0.811, "15 eV": 3.14, "20 eV": 8.96, "30 eV": 18.2, "50 eV": 26.7, "70 eV": 29.3, "100 eV": 29.6, "200 eV": 24.8, "500 eV": 15.3, "1000 eV": 9.44}, "its_peak": {"eV": 86, "Å²": 29.8}, "BEB_rate_coefficient_for_Maxwellian_electrons_m³_per_s": {"kT = 2 eV": 5.2e-16, "kT = 3 eV": 4.6e-15, "kT = 5 eV": 3.2e-14, "kT = 10 eV": 1.8e-13}, "agreement": "Its first level, at 9.34 eV, is 2% above ωB97M-V's vertical ionisation energy without its spin–orbit shift. Its peak is 23% above that on Hartree–Fock's levels, and its rate at kT = 3 eV is 96% above theirs."}, "in_ωB97M-V": {"dipole_moment_D": 0.14, "mean_polarisability_Å³": 19.0}, "atoms_in_ωB97X-D3(BJ)_Å": "Rh 0.000 0.000 0.000; O 1.547 -0.973 -0.918; C 1.577 -0.072 -1.819; C 2.586 -0.092 -2.923; O 0.718 0.863 -1.708; H 2.854 -1.128 -3.169; H 3.490 0.429 -2.572; H 2.195 0.434 -3.803; O -0.199 -0.932 1.810; C 0.778 -0.252 2.265; C 1.291 -0.437 3.658; O 1.314 0.575 1.457; H 1.689 0.512 4.041; H 0.495 -0.821 4.308; H 2.111 -1.172 3.629; O -1.661 -0.555 -1.056; C -2.345 0.327 -0.440; C -3.810 0.502 -0.683; O -1.716 1.030 0.417; H -4.112 1.531 -0.451; H -4.355 -0.184 -0.014; H -4.055 0.244 -1.721", "notes_on_the_results": {"doubts": ["ωB97M-V lies 0.41 eV outside the other functionals' range for the vertical ionisation energy, so the main value is unsure. In smaller compounds of transition metals where it did so, CCSD(T) usually lay towards the others."]}, "run_times": ["ωB97X-D3(BJ) relaxations of a neutral species, with its vibrations, and its single points in four functionals and with spin–orbit coupling, and its ions at that structure, its Hartree–Fock orbitals and its dipole in small fields, in PySCF (22 atoms): 2,391 s on 16 vCPUs (Intel Xeon).", "ωB97X-D3(BJ) single points of a neutral and its cation, with the neutral's Hartree–Fock orbitals and G0W0 levels, in PySCF (22 atoms): 389 s on 16 vCPUs (AMD EPYC)."]}